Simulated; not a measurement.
{"formula": "Rb4TlCl5", "space_group": "I4/m", "property": "band gap under pressure", "method": {"name": "r²SCAN+rVV10, from cells of slightly less and more volume with the shape and atoms relaxed, at 0 K", "program": "dft", "known_error": "In our tests of r²SCAN on nine mostly stiff crystals without moments, the gap's dE/d ln V was on average 1.0 eV from the measured one and its dE/dP 7 meV per GPa, though a soft crystal's error per GPa can be many times that."}, "notes": ["The slopes leave out spin–orbit coupling, which can change them.", "The remaining notes are on the crystal's structure and ground state.", "Without spin–orbit coupling, the gap in r²SCAN+rVV10 of a halide of Tl or Pb is typically about 10% too narrow.", "With spin–orbit coupling a gap in r²SCAN+rVV10 is usually too narrow, so it needn't be nearer the real one than the gap without."], "caution": "Some of these results are doubtful; see the notes after them.", "values": {"gap_slope_with_pressure_meV_per_GPa": -44.7, "gap_slope_with_log_volume_eV": 0.88, "least_direct_gap_slope_with_log_volume_eV": 0.85, "hydrostatic_bulk_modulus_GPa": 19.8}, "structure": {"cell": {"a": 10.286, "c": 6.506}, "sites": [["Rb", "8h", 0.2011, 0.4002, 0], ["Tl", "2a", 0, 0, 0], ["Cl", "2b", 0, 0, 0.5], ["Cl", "8h", 0.0982, 0.703, 0]], "relaxed_in": "r²SCAN+rVV10", "starting_structure": "a calculated one from the Alexandria database"}, "ground_state": {"method": "r²SCAN+rVV10", "program": "dft", "energy_above_hull_meV_per_atom": 11, "band_gap_eV": 4.5, "band_gap_with_spin_orbit_eV": 4.02, "magnetic_order": "none"}, "notes_on_the_results": {"notes": ["With 2% less and more volume (steps of 0.02 in ln V), and the shape and atoms relaxed, the pressure changes by +0.42 and −0.38 GPa, which is a bulk modulus of 19.8 GPa. Each 1% of volume changes a by 0.33% and c by 0.34%.", "The r²SCAN+rVV10 gap changes by −19 meV when squeezed and by +16 meV when stretched, so dE/d ln V is 0.88 eV and dE/dP is −44.7 meV per GPa.", "The least direct gap changes by −18 meV when squeezed and by +16 meV when stretched, so its dE/d ln V is 0.85 eV and its dE/dP is −42.9 meV per GPa.", "A slope of under 1 eV in the volume is within the method's error, so even its sign is unsure."]}, "run_times": {"this_property": ["r²SCAN+rVV10 relaxation in a fixed cell, 5 runs (10 atoms, 108 k-points): from 7 s (1 step) to 10 s (2 steps) on 16 vCPUs (Intel Xeon), summing to 40 s.", "r²SCAN+rVV10 single point with band energies, 3 runs (10 atoms, 32 k-points, bands at 20 k-points): 17 s each on 4 vCPUs (Intel Xeon), summing to 51 s.", "Together these used 14 vCPU-minutes."]}}